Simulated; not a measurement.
{"material": "amorphous Hf₀.₆Zr₀.₄O₂ on monolayer MoS₂", "family": "amorphous insulators on monolayer channels", "design": {"channel": "MoS2", "host": "Hf", "guest": "Zr", "share": 0.4, "nitrogen": 0}, "what": "one periodic stack of amorphous Hf₀.₆Zr₀.₄O₂ and monolayer MoS₂, with two interfaces", "formula": "Hf21Mo12Zr14H8O74S24", "method": "A stack is periodic, with one perfect trigonal prismatic sheet of 12 formula units between the two faces of a film of the insulator. The film was melted and quenched alone by the learned potential PET-MAD, with every mass set to 25 u, and four hydrogens on each face, which extra anions balance (two H₂O in an oxide). Restraints kept it within 21 Å, the anions apart, and each hydrogen on an anion near its face. That potential, with D3's dispersion, laid the sheet on the film and set the stack's height. Then r²SCAN+rVV10 relaxed its atoms for up to about eight steps at Γ, and r²SCAN at one other k-point lined up the sheet and the film's middle by the potentials at their atoms. The insulator's edges are medians over 6 cells of the glass alone, which PET-MAD quenched and r²SCAN relaxed. They are from PBE0 with 1/ε∞ of exact exchange, in one snapshot of PET-MAD's zero-point and 300 K vibrations. The sheet is cut from the 2H crystal, as r²SCAN+rVV10 relaxes that. Its edges are the free sheet's in HSE06, each moved as spin–orbit coupling moves r²SCAN's. The code is our DFT code, but for the crystal, the spin–orbit shifts and the glass's ε∞, which are VASP's.", "check_against_measurements": {"summary": "This method failed its check, against 20 barriers for holes by photoemission on MoS₂ and WS₂ of one or more layers. A change of insulator was 1.31 eV off (root mean square), where 0.5 was allowed and predicting no change gives 1.28. The values were 1.0 eV off, and the worst, one each of TiO₂ and ZnO, 2.5 eV. Three changes of channel on silica were 0.95 eV off, against 0.57. Six conduction edges by internal photoemission were from 0.4 eV too low to 1.4 eV too high. These figures are from before hydrogen was tethered to the anions in the melt. The channel's gap, which the barrier for electrons subtracts, is unchecked, as are the density, the permittivity and the bonds.", "properties": {}}, "caveats": ["The barriers rest on the dipoles of the film's faces, which the potential and the assumed amount of hydrogen set, and the standard errors leave that out. The potential feels no long-range field, and nothing keeps a film unpolarised. So a stack's barriers are for the film's middle, between faces whose own can differ by 2 eV. An insulator that is grown on a sheet may meet it quite differently, and its screening of the sheet's gap isn't included.", "A stack has a gap if r²SCAN gives it over 0.3 eV at its one k-point. The others are averaged in, and the mean is unsound if they are the majority.", "By our own rule, a cell is partly crystallised if its cations' strongest Bragg peak is over half a perfect crystal's. Glassy ones have 0.15 to 0.4 of it, and some lie between.", "The hybrid's gaps of these glasses can miss those of real films by about 2 eV either way. Silica's is 9.9 eV against a measured 8.9 (Afanas'ev and Stesmans, 2000).", "The quick quench leaves defects in some films, such as molecules of water, or silicon with under four anions."], "against_photoemission": "This very pair wasn't compared. In the check's Hf₀.₆₄Al₀.₃₆O₁.₈₂ on multilayer MoS₂, the barrier for holes is 0.34 eV below one group's measured value. In the check's HfO₂ on multilayer MoS₂, the barrier for holes is 0.19 eV above the median of 2 series of measurements (whose values span 0.2 eV). This design may miss by another amount.", "this_stack": {"electron_barrier_ev": 2.213, "hole_barrier_ev": 1.496, "r2scan_gap_at_one_k_point_ev": 2.107}, "mean_of_all_stacks": {"electron_barrier_ev": 2.072, "hole_barrier_ev": 1.637, "percent_with_a_gap": 100.0}, "partly_crystallised": false, "strongest_bragg_peak_of_the_cations": 0.286, "closest_pair_across_without_hydrogen": {"atoms": "S–O", "angstrom": 2.81}, "hydrogens_on_no_anion": 0, "oxygens_with_two_or_more_hydrogens": 0, "quench_ps": 14.1, "structure_from_learned_potential": {"lattice_angstrom": [[11.0, 0.0, 0.0], [-5.5, 9.526, 0.0], [0.0, 0.0, 22.703]], "sites_fractional": [["Mo", 0.133, 0.632, 0.0584], ["S", 0.8014, 0.3, 0.9883], ["S", 0.8014, 0.3003, 0.1255], ["Mo", 0.3007, 0.9668, 0.0584], ["S", 0.9688, 0.6339, 0.9894], ["S", 0.9667, 0.6322, 0.1266], ["Mo", 0.1324, 0.1312, 0.0565], ["S", 0.802, 0.7995, 0.9894], ["S", 0.8006, 0.7999, 0.1263], ["Mo", 0.2991, 0.4648, 0.057], ["S", 0.9664, 0.1326, 0.9883], ["S", 0.9677, 0.1333, 0.1255], ["Mo", 0.4692, 0.8017, 0.0579], ["S", 0.1338, 0.4672, 0.9889], ["S", 0.1338, 0.4652, 0.1259], ["Mo", 0.4679, 0.2991, 0.0565], ["S", 0.1328, 0.9634, 0.9898], ["S", 0.1339, 0.9672, 0.1266], ["Mo", 0.6357, 0.6327, 0.0575], ["S", 0.3001, 0.2989, 0.9879], ["S", 0.2985, 0.2968, 0.124], ["Mo", 0.8012, 0.9667, 0.0573], ["S", 0.4683, 0.6338, 0.9894], ["S", 0.4666, 0.6329, 0.1249], ["Mo", 0.6356, 0.1337, 0.0568], ["S", 0.3005, 0.7995, 0.9913], ["S", 0.3014, 0.8002, 0.1267], ["Mo", 0.8021, 0.4662, 0.0569], ["S", 0.4666, 0.1311, 0.9888], ["S", 0.4696, 0.1347, 0.1256], ["Mo", 0.9674, 0.7989, 0.0583], ["S", 0.6355, 0.4666, 0.9882], ["S", 0.6357, 0.4657, 0.125], ["Mo", 0.967, 0.2995, 0.0569], ["S", 0.635, 0.9665, 0.9887], ["S", 0.6361, 0.9689, 0.1257], ["Zr", 0.2627, 0.8785, 0.6699], ["O", 0.4445, 0.4464, 0.22], ["Hf", 0.7232, 0.9222, 0.7165], ["Hf", 0.4959, 0.3591, 0.2817], ["Hf", 0.8821, 0.2002, 0.4548], ["O", 0.8632, 0.8309, 0.7306], ["O", 0.0575, 0.7818, 0.6362], ["O", 0.7342, 0.2807, 0.4182], ["O", 0.2512, 0.9714, 0.5149], ["Hf", 0.8708, 0.5991, 0.5778], ["O", 0.1044, 0.1428, 0.666], ["Hf", 0.4177, 0.7139, 0.4211], ["O", 0.8952, 0.4526, 0.6234], ["O", 0.24, 0.5224, 0.5992], ["O", 0.2767, 0.3611, 0.7397], ["O", 0.8442, 0.9686, 0.635], ["O", 0.5209, 0.607, 0.5697], ["O", 0.0688, 0.624, 0.549], ["O", 0.349, 0.8509, 0.5915], ["O", 0.3842, 0.8795, 0.4442], ["O", 0.3615, 0.3186, 0.6155], ["Hf", 0.3481, 0.1496, 0.5603], ["O", 0.6061, 0.7218, 0.4438], ["Zr", 0.1922, 0.668, 0.7771], ["O", 0.3154, 0.4653, 0.438], ["O", 0.8644, 0.6102, 0.3697], ["Zr", 0.7785, 0.2914, 0.3228], ["Zr", 0.6259, 0.369, 0.4758], ["O", 0.1285, 0.3097, 0.5355], ["O", 0.7915, 0.869, 0.3257], ["Zr", 0.7323, 0.8409, 0.5072], ["O", 0.6045, 0.7642, 0.7726], ["Hf", 0.3019, 0.2063, 0.6981], ["O", 0.6764, 0.0514, 0.475], ["O", 0.3294, 0.8824, 0.7545], ["O", 0.5356, 0.167, 0.531], ["O", 0.0828, 0.0684, 0.2963], ["O", 0.8308, 0.1072, 0.3716], ["O", 0.5221, 0.4003, 0.7136], ["O", 0.9894, 0.4046, 0.4745], ["O", 0.5592, 0.1749, 0.8452], ["O", 0.6518, 0.4486, 0.566], ["Hf", 0.8369, 0.627, 0.7412], ["O", 0.5946, 0.5861, 0.308], ["O", 0.0147, 0.3105, 0.6441], ["O", 0.5572, 0.8826, 0.6702], ["Zr", 0.3123, 0.2645, 0.415], ["Hf", 0.3714, 0.0176, 0.8242], ["O", 0.3433, 0.3436, 0.3369], ["O", 0.1894, 0.6182, 0.4141], ["O", 0.6822, 0.5625, 0.7971], ["Hf", 0.8469, 0.2984, 0.6981], ["Zr", 0.2436, 0.7833, 0.5093], ["O", 0.257, 0.6753, 0.6899], ["Hf", 0.331, 0.4665, 0.5265], ["O", 0.4492, 0.5866, 0.6796], ["Hf", 0.0472, 0.9237, 0.4883], ["O", 0.3562, 0.6696, 0.5114], ["O", 0.9798, 0.4287, 0.3525], ["O", 0.8798, 0.8539, 0.4272], ["Hf", 0.0266, 0.4283, 0.5651], ["O", 0.5967, 0.4827, 0.4199], ["Zr", 0.9979, 0.1425, 0.5886], ["O", 0.3696, 0.6189, 0.3429], ["O", 0.082, 0.248, 0.3999], ["O", 0.2369, 0.0529, 0.8652], ["O", 0.1133, 0.0474, 0.5671], ["O", 0.4535, 0.3966, 0.8362], ["O", 0.023, 0.6862, 0.7739], ["O", 0.7689, 0.6149, 0.6554], ["O", 0.1724, 0.9844, 0.7147], ["Zr", 0.0009, 0.9221, 0.665], ["O", 0.0718, 0.764, 0.4583], ["Hf", 0.726, 0.6721, 0.3771], ["O", 0.3673, 0.0876, 0.6401], ["Hf", 0.675, 0.9578, 0.3043], ["Zr", 0.4887, 0.5585, 0.7695], ["O", 0.6874, 0.1798, 0.6457], ["Zr", 0.5441, 0.0628, 0.4125], ["Hf", 0.6426, 0.0836, 0.5702], ["O", 0.3294, 0.5916, 0.8116], ["O", 0.6112, 0.8817, 0.5608], ["Zr", 0.4415, 0.7294, 0.6137], ["Hf", 0.1731, 0.4475, 0.3641], ["O", 0.395, 0.3172, 0.5029], ["Zr", 0.1995, 0.4527, 0.6881], ["O", 0.865, 0.7788, 0.5429], ["O", 0.595, 0.1018, 0.3259], ["O", 0.2831, 0.8021, 0.8559], ["Hf", 0.9731, 0.031, 0.3665], ["O", 0.3733, 0.1563, 0.2624], ["Hf", 0.5578, 0.4931, 0.6319], ["O", 0.0619, 0.4569, 0.7442], ["O", 0.813, 0.162, 0.2604], ["O", 0.852, 0.2124, 0.5522], ["Zr", 0.4438, 0.605, 0.2639], ["O", 0.8319, 0.5187, 0.4907], ["O", 0.5522, 0.8833, 0.3735], ["O", 0.1447, 0.0619, 0.4222], ["O", 0.6877, 0.3769, 0.2827], ["O", 0.7701, 0.403, 0.7468], ["O", 0.4558, 0.1928, 0.4166], ["O", 0.4053, 0.166, 0.7627], ["Hf", 0.5837, 0.3331, 0.7932], ["O", 0.8057, 0.1203, 0.7396], ["Hf", 0.9773, 0.5645, 0.4236], ["O", 0.9126, 0.0401, 0.5005], ["O", 0.5514, 0.8099, 0.2481], ["O", 0.2063, 0.4613, 0.2712], ["H", 0.404, 0.0886, 0.2615], ["H", 0.8097, 0.1755, 0.2186], ["H", 0.1585, 0.3803, 0.2461], ["H", 0.175, 0.092, 0.2816], ["H", 0.3586, 0.3239, 0.8446], ["H", 0.2599, 0.777, 0.8969], ["H", 0.3852, 0.6693, 0.838], ["H", 0.1375, 0.9922, 0.8688]]}, "structure_after_r2scan": {"lattice_angstrom": [[11.0, 0.0, 0.0], [-5.5, 9.526, 0.0], [0.0, 0.0, 22.703]], "sites_fractional": [["Mo", 0.0998, 0.5966, 0.0574], ["S", 0.7682, 0.2647, 0.9865], ["S", 0.767, 0.2639, 0.124], ["Mo", 0.2672, 0.9319, 0.057], ["S", 0.9354, 0.5988, 0.9876], ["S", 0.9327, 0.5965, 0.1257], ["Mo", 0.101, 0.0978, 0.0561], ["S", 0.7675, 0.7634, 0.9878], ["S", 0.7671, 0.7648, 0.1256], ["Mo", 0.2673, 0.4308, 0.0569], ["S", 0.9344, 0.0972, 0.987], ["S", 0.934, 0.0973, 0.1248], ["Mo", 0.4352, 0.766, 0.0565], ["S", 0.1015, 0.4317, 0.9878], ["S", 0.0993, 0.429, 0.1256], ["Mo", 0.4344, 0.2645, 0.0559], ["S", 0.0997, 0.9299, 0.9882], ["S", 0.1007, 0.9319, 0.1257], ["Mo", 0.6011, 0.5975, 0.0568], ["S", 0.2675, 0.2652, 0.9874], ["S", 0.2676, 0.2633, 0.1251], ["Mo", 0.7674, 0.9309, 0.0559], ["S", 0.4343, 0.5979, 0.988], ["S", 0.4341, 0.6003, 0.125], ["Mo", 0.6007, 0.0979, 0.055], ["S", 0.2661, 0.7635, 0.9899], ["S", 0.2678, 0.7649, 0.1259], ["Mo", 0.768, 0.4312, 0.0554], ["S", 0.4328, 0.0966, 0.987], ["S", 0.4356, 0.0986, 0.1248], ["Mo", 0.9338, 0.7641, 0.057], ["S", 0.601, 0.4317, 0.987], ["S", 0.6026, 0.43, 0.1243], ["Mo", 0.9343, 0.2639, 0.0557], ["S", 0.6007, 0.9307, 0.9866], ["S", 0.6023, 0.934, 0.1243], ["Zr", 0.2733, 0.8896, 0.6701], ["O", 0.4466, 0.4456, 0.2211], ["Hf", 0.7363, 0.9351, 0.717], ["Hf", 0.5047, 0.3664, 0.2834], ["Hf", 0.8958, 0.2126, 0.4549], ["O", 0.8757, 0.8433, 0.7299], ["O", 0.0673, 0.7919, 0.6376], ["O", 0.7442, 0.2876, 0.4191], ["O", 0.2613, 0.9825, 0.5152], ["Hf", 0.878, 0.61, 0.577], ["O", 0.1172, 0.158, 0.6662], ["Hf", 0.4274, 0.7231, 0.4213], ["O", 0.9045, 0.4647, 0.623], ["O", 0.2505, 0.5346, 0.5997], ["O", 0.288, 0.3739, 0.7401], ["O", 0.8563, 0.9832, 0.6356], ["O", 0.5301, 0.6169, 0.5699], ["O", 0.0774, 0.6362, 0.5489], ["O", 0.3607, 0.863, 0.5917], ["O", 0.396, 0.8897, 0.4454], ["O", 0.3731, 0.3297, 0.6155], ["Hf", 0.3588, 0.1596, 0.5608], ["O", 0.6149, 0.7299, 0.444], ["Zr", 0.2028, 0.6813, 0.7779], ["O", 0.3253, 0.4752, 0.4383], ["O", 0.8753, 0.6233, 0.37], ["Zr", 0.7885, 0.2988, 0.3233], ["Zr", 0.6354, 0.3786, 0.476], ["O", 0.1391, 0.322, 0.5359], ["O", 0.8011, 0.8789, 0.3253], ["Zr", 0.7433, 0.8558, 0.5058], ["O", 0.6162, 0.7758, 0.7722], ["Hf", 0.314, 0.2191, 0.6984], ["O", 0.6897, 0.0564, 0.475], ["O", 0.3408, 0.8956, 0.7549], ["O", 0.5467, 0.1763, 0.5304], ["O", 0.0943, 0.0857, 0.2969], ["O", 0.8393, 0.117, 0.3711], ["O", 0.532, 0.4112, 0.7138], ["O", 0.9994, 0.4169, 0.4753], ["O", 0.5706, 0.1875, 0.8457], ["O", 0.6602, 0.4589, 0.5656], ["Hf", 0.8483, 0.6395, 0.7405], ["O", 0.6031, 0.5943, 0.3078], ["O", 0.0242, 0.323, 0.6447], ["O", 0.5712, 0.8945, 0.67], ["Zr", 0.3225, 0.2733, 0.4155], ["Hf", 0.383, 0.0304, 0.8246], ["O", 0.353, 0.3556, 0.338], ["O", 0.1994, 0.6289, 0.4145], ["O", 0.6939, 0.5746, 0.7963], ["Hf", 0.8568, 0.3099, 0.6976], ["Zr", 0.2534, 0.7943, 0.5095], ["O", 0.2675, 0.6876, 0.6904], ["Hf", 0.3414, 0.4777, 0.5268], ["O", 0.461, 0.5986, 0.6797], ["Hf", 0.0577, 0.9353, 0.4885], ["O", 0.3649, 0.679, 0.5116], ["O", 0.9885, 0.4374, 0.3539], ["O", 0.8884, 0.865, 0.4273], ["Hf", 0.037, 0.4417, 0.5655], ["O", 0.6062, 0.4907, 0.419], ["Zr", 0.0096, 0.1556, 0.589], ["O", 0.3765, 0.6286, 0.3429], ["O", 0.0885, 0.2577, 0.4019], ["O", 0.2497, 0.0668, 0.8664], ["O", 0.1233, 0.0569, 0.5687], ["O", 0.4655, 0.4082, 0.8367], ["O", 0.0343, 0.6996, 0.7737], ["O", 0.7774, 0.6259, 0.6552], ["O", 0.1845, 0.9972, 0.7144], ["Zr", 0.0137, 0.9359, 0.6642], ["O", 0.0827, 0.7761, 0.4581], ["Hf", 0.7347, 0.6817, 0.3769], ["O", 0.3796, 0.1002, 0.6405], ["Hf", 0.6824, 0.9649, 0.304], ["Zr", 0.5001, 0.5698, 0.7698], ["O", 0.6984, 0.1916, 0.645], ["Zr", 0.5555, 0.0714, 0.4133], ["Hf", 0.6537, 0.0933, 0.5701], ["O", 0.3429, 0.6061, 0.8113], ["O", 0.6221, 0.8915, 0.5612], ["Zr", 0.4528, 0.7409, 0.6139], ["Hf", 0.1818, 0.4566, 0.3652], ["O", 0.4041, 0.3266, 0.5032], ["Zr", 0.2102, 0.4654, 0.6887], ["O", 0.8756, 0.7914, 0.5428], ["O", 0.6032, 0.1098, 0.3266], ["O", 0.2939, 0.8153, 0.8564], ["Hf", 0.981, 0.0407, 0.3667], ["O", 0.3862, 0.1617, 0.266], ["Hf", 0.5672, 0.5042, 0.632], ["O", 0.0742, 0.4711, 0.7448], ["O", 0.8193, 0.1686, 0.2599], ["O", 0.8629, 0.2233, 0.5518], ["Zr", 0.4483, 0.6084, 0.2645], ["O", 0.8411, 0.5294, 0.4903], ["O", 0.5623, 0.8923, 0.3739], ["O", 0.1532, 0.0718, 0.4218], ["O", 0.6973, 0.3852, 0.2844], ["O", 0.7815, 0.4159, 0.7459], ["O", 0.4658, 0.2026, 0.4166], ["O", 0.4175, 0.1776, 0.763], ["Hf", 0.5958, 0.3452, 0.7931], ["O", 0.8159, 0.1329, 0.7398], ["Hf", 0.988, 0.5768, 0.4239], ["O", 0.9278, 0.0533, 0.5005], ["O", 0.5576, 0.8141, 0.2489], ["O", 0.2112, 0.4655, 0.2719], ["H", 0.4215, 0.0981, 0.2716], ["H", 0.8124, 0.1833, 0.2183], ["H", 0.1664, 0.3809, 0.2485], ["H", 0.1843, 0.1003, 0.2831], ["H", 0.3709, 0.3352, 0.8459], ["H", 0.2672, 0.7879, 0.897], ["H", 0.4004, 0.6871, 0.836], ["H", 0.1489, 0.0159, 0.8667]]}, "definitions": "The barrier for holes is the channel's valence edge less the insulator's, and that for electrons is the insulator's conduction edge less the channel's. By our own rule, the glass's valence edge passes over one filled level for every 20 anions, which in oxides usually puts it 0.2 to 0.7 eV under the highest, and with nitrogen can put it further. Its conduction edge passes over up to as many empty levels that are spread over fewer than ten atoms.", "run_times": ["r²SCAN and HSE06 on the channel in our DFT code, 2 runs (3 to 12 atoms): 8 to 30 s each on 16 vCPUs (AMD EPYC, Intel Xeon).", "melt, quench and vibrations of the glass with PET-MAD, 6 runs (99 atoms): 1,323 to 3,395 s each on 4 vCPUs (AMD EPYC, Intel Xeon).", "r²SCAN relaxation of the glass in our DFT code, 6 runs (99 atoms): 97 to 280 s each on 16 vCPUs (AMD EPYC, Intel Xeon).", "levels of the glass in our DFT code, once with HSE06 and twice with dielectric-dependent PBE0, 6 runs (99 atoms): 339 to 911 s each on 16 vCPUs (AMD EPYC, Intel Xeon).", "melt and quench of the film with PET-MAD, 16 runs (117 atoms): 685 to 2,008 s each on 4 vCPUs (AMD EPYC, Intel Xeon).", "relaxation of the sheet on the film with PET-MAD and D3, 16 runs (153 atoms): 316 to 652 s each on 4 vCPUs (AMD EPYC, Intel Xeon).", "r²SCAN+rVV10 relaxation of the stack in our DFT code, 16 runs (153 atoms): 73 to 204 s each on 16 vCPUs (AMD EPYC, Intel Xeon)."]}